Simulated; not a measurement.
{"material": "amorphous Hf₅₇Nb₄₃ oxide", "family": "amorphous high-κ oxides", "design": {"base": "Hf", "second": "Nb", "second_percent": 43, "third": null, "third_percent": 0, "fourth": null, "fourth_percent": 0, "nitrogen": 0}, "nominal_atomic_percent": {"Hf": 17.73, "Nb": 13.37, "O": 68.9}, "method": "The learned potential PET-MAD-S 1.6 cooled 6 melts of about 102 atoms (starting temperature 4000 to 4500 K) at 89 to 99 K/ps, with its pressure corrected to DFT's, to 45% of their starting temperature, and then to 300 K in a few ps. r²SCAN+rVV10 then relaxed each glass's atoms and volume at 0 K. Springs kept the hot anions from pairing. So fast a quench leaves more disorder than a real glass has, and the composition may really crystallise or unmix. VASP then calculated the cells in r²SCAN+rVV10 at one k-point, without spin. A cell counts as relaxed if no force is over 0.15 eV/Å. A learned potential proposes how the ions follow a strain or a field, and directions in which it slides are pinned. That can leave one cell's modulus a fifth too high. The moduli are Voigt's averages, an upper bound. Neighbours are counted within 1.32 times the cation's usual distance to its three nearest anions, and their means are over the cations. The mean bond length averages each kind of bond's median. The formation energy is from the elements' crystals and molecules, whose runs had their own cutoff and k-meshes, with no correction. The electrons' responses are plain r²SCAN's. The spectrum is of independent electrons on a finer mesh, with the empty bands raised by HSE06's shift. Tauc's line is fitted where α is 30,000 to 200,000 per cm, and no gap is given where it ends well below the cells' lowest transitions. The index is at 633 nm, from ε∞ in a finite field, with that spectrum's dispersion.", "check_against_measurements": {"summary": "Against measurements on dense films and bulk glasses of oxides and oxynitrides, this method's mean error, and its root-mean-square error in a change, were: density 1% low and 5% (45 cases); Young's modulus 18% low and 21% (29 cases); index 1% high and 3% (34 cases); dielectric constant κ 3% low and 37% (76 cases); Tauc gap 13% low and 23% (31 cases, and 1 with no value). Over amorphous materials of all sorts, they were 1% high and 2% for 50 bond lengths, and 1% high and 13% for 53 coordination numbers. No formation energy or thermal conductivity was compared.", "properties": {"density": {"bar": "met", "least_change_taken_as_resolved": "12%"}, "Young's modulus": {"bar": "missed, with an error in a change of 21% (23% among films), against a bar of 11% and 64% for predicting no change", "least_change_taken_as_resolved": "26%"}, "refractive index": {"bar": "missed, with an error in a change of 4.1% among films, against a bar of 3.5% and 19% for predicting no change", "least_change_taken_as_resolved": "7%"}, "dielectric constant κ": {"bar": "missed, with an error in a change of 37% (45% among films), against a bar of 15% and 90% for predicting no change", "least_change_taken_as_resolved": "57%"}, "Tauc gap": {"bar": "missed, with an error in a change of 23%, against a bar of 9% and 39% for predicting no change", "least_change_taken_as_resolved": "26%"}, "mean bond length": {"bar": "missed, with an error in a change of 2.7% among films, against a bar of 2% and 22% for predicting no change", "least_change_taken_as_resolved": "4%"}, "mean coordination number": {"bar": "missed, with an error in a change of 13% (15% among films), against a bar of 10% and 69% for predicting no change", "least_change_taken_as_resolved": "17%"}}}, "density_g_per_cm3": {"mean": 7.068, "standard_error": 0.135, "cells": 6}, "youngs_modulus_gpa": {"mean": 117.798, "standard_error": 8.928, "cells": 5}, "refractive_index": {"mean": 2.15, "standard_error": 0.026, "cells": 4}, "static_dielectric_constant": {"mean": 21.449, "standard_error": 1.521, "cells": 4}, "tauc_gap_ev": {"mean": 4.295, "standard_error": 0.034, "cells": 4}, "mean_coordination": {"mean": 6.116, "standard_error": 0.067, "cells": 6}, "mean_bond_length_angstrom": {"mean": 2.059, "standard_error": 0.005, "cells": 6}, "formation_energy_ev_per_atom": {"mean": -3.314, "standard_error": 0.013, "cells": 6}, "reuss_lower_bound_on_youngs_modulus_gpa": 97.702, "neighbours": {"Hf": {"O": {"number": 6.435, "median_distance_angstrom": 2.11}}, "Nb": {"O": {"number": 5.695, "median_distance_angstrom": 1.982}}, "O": {"Hf": {"number": 1.651, "median_distance_angstrom": 2.11}, "Nb": {"number": 1.109, "median_distance_angstrom": 1.982}}}, "spectrum": {"note": "Near and below the gap it includes the defect states that so fast a quench leaves.", "photon_energy_ev": [3.3, 3.8, 4.3, 4.8, 5.3, 5.8, 6.3, 6.8, 7.3], "epsilon_2": [0.0, 0.0, 0.039, 0.454, 1.547, 2.991, 3.919, 4.487, 4.755]}, "notes_on_the_results": {"remarks": ["Cell 5 gave no elastic constants. They came out unstable, which this method's noise can cause.", "HSE06's highest filled and lowest empty levels at Γ, which may be a defect's, lie 4.15, 4.40, 4.17, 3.94 eV apart in the cells. It puts the six levels on each side of the gap 1.09 eV further apart, on average, than r²SCAN does.", "Tauc's line is fitted to the cells' mean r²SCAN spectrum of independent electrons, raised by that much, where α is 30,000 to 200,000 cm⁻¹. α first reaches 10,000 cm⁻¹ at 4.50 eV and 100,000 cm⁻¹ at 5.10 eV.", "The cells' own indices are 2.169, 2.151, 2.079, 2.200, and those cells' mean density is 7.115 g/cm³."]}, "run_times": ["melt and quench on the learned potential PET-MAD-S 1.6 (with VASP's single points, to correct its pressure), 6 runs (96 to 103 atoms): 6,613 to 10,431 s each on 4 vCPUs (AMD EPYC).", "r²SCAN+rVV10 relaxation in VASP, 6 runs (96 to 103 atoms): 309 to 1,253 s each on 16 vCPUs (AMD EPYC, Intel Xeon).", "r²SCAN response to a field in VASP, 4 runs (96 to 103 atoms): 1,561 to 3,845 s each on 16 vCPUs (AMD EPYC, Intel Xeon).", "r²SCAN+rVV10 force constants in VASP, 4 runs (96 to 103 atoms): 641 to 1,507 s each on 16 vCPUs (AMD EPYC, Intel Xeon).", "r²SCAN+rVV10 elastic constants in VASP, 5 runs (96 to 103 atoms): 524 to 1,790 s each on 16 vCPUs (AMD EPYC).", "HSE06 levels in VASP, 4 runs (96 to 103 atoms): 246 to 483 s each on 16 vCPUs (AMD EPYC, Intel Xeon).", "r²SCAN optical spectrum in VASP, 4 runs (96 to 103 atoms): 748 to 1,120 s each on 16 vCPUs (AMD EPYC, Intel Xeon).", "r²SCAN+rVV10 elastic constants in VASP, with no result: 1,597 s on 16 vCPUs (AMD EPYC)."]}